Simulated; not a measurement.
{"formula": "Rb3NdAc2S6", "space_group": "C2/m", "property": "Bader charges", "method": {"name": "r²SCAN+rVV10, with Bader's analysis of the density", "program": "our DFT code", "known_error": "In our tests on ten compounds of lanthanides with 4f in the core, our DFT code's charge on the lanthanide was 0.03 to 0.08 e higher than VASP's, and no other element's differed by more."}, "notes": ["A Bader charge is not an oxidation state: in a salt it's usually smaller, and in an alloy it also counts how the atoms share the space.", "Our own script averages the atoms' charges, and gives any maximum of the density on a bond between two like atoms of a non-metal or metalloid to those atoms.", "The values leave out spin–orbit coupling.", "The remaining notes are on the crystal's structure and ground state.", "Nd is calculated as trivalent, with its 4f electrons held in the core, so their moment and levels are left out. Its PAW file is pslibrary's, regenerated with an added f projector that was set by agreement with VASP.", "The gap in r²SCAN+rVV10 is usually too narrow, but the 4f levels that are left out, above all Pr's and Tb's, can really lie inside a wide gap, and make the real one narrower still."], "values": {"mean_charges_e": {"Rb": 0.8, "Nd": 1.97, "Ac": 2.06, "S": -1.42}, "mean_basin_volumes_Å3": {"Rb": 28.8, "Nd": 19.7, "Ac": 25.1, "S": 36.6}}, "structure": {"cell": {"a": 7.544, "b": 13.066, "c": 8.032, "beta": 108.26}, "sites": [["Rb", "2a", 0, 0, 0], ["Rb", "4g", 0, 0.3329, 0], ["Nd", "2d", 0, 0.5, 0.5], ["Ac", "4h", 0, 0.1666, 0.5], ["S", "4i", 0.2463, 0, 0.7043], ["S", "8j", 0.2291, 0.339, 0.7045]], "relaxed_in": "r²SCAN+rVV10", "starting_structure": "a calculated one from the Alexandria database"}, "ground_state": {"method": "r²SCAN+rVV10", "program": "our DFT code", "energy_above_hull_meV_per_atom": 5, "magnetic_order_without_4f_moments": "none"}, "run_times": {"this_property": ["Our DFT code, r²SCAN+rVV10 single point with Bader charges (12 atoms, 96 k-points): 49 s on 16 vCPUs (Intel Xeon)."]}}